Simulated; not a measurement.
{"formula": "MgTi2O4", "space_group": "P1", "property": "orbital make-up of the electronic states", "method": {"name": "r²SCAN+U (U = 1.4 eV on Ti), with Löwdin's projections of the states", "program": "our DFT code", "known_error": "In our tests on eleven compounds of Cr to Ni, VASP's U, which acts on other orbitals than our DFT code's, gave the d states 1 to 9 points more of the valence edge, in one made the lowest empty state another band's, and moved the d states' centre up by up to 0.4 eV and the anion's p down by up to 0.6 in the five where those were compared, while another choice of orbitals often changes a share by 10 to 60% of itself."}, "notes": ["Our DFT code projects the states on free atoms' orbitals, made orthogonal by Löwdin's method, and our own script averages over energy, so counts and shares are approximate.", "A shell's centre is the mean energy of the middle 80% of its filled states, over all its element's atoms, and its marks are the means around their 10% and 90% points. Its count includes its share of the bonds, so a formally empty shell has one too.", "What a shell has below the lowest energy that is counted, as in the 2s bands of N, O and F, is left out, so its count can be short.", "Energies are from the valence-band top, and states are counted down to −12 eV. A shell may have gaps between its marks, so its centre is a mean and needn't be a level. Weight in a distant band can pull a mark far out, and the centre too.", "The U lowers the filled states of the shell that it acts on and raises the empty ones, so these figures depend on its size.", "The shares of the highest filled and the lowest empty state are means over any states that are degenerate with them. Those within 0.3 eV can differ, since a flatter band nearby can outweigh that state.", "The rest of the states lies in shells that aren't named, such as most elements' outer s, or in no orbital, as between the atoms. Most metals' empty p shells aren't projected on, so their neighbours' counts and shares take in part of that weight.", "The remaining notes are on the crystal's structure and ground state.", "r²SCAN+U can choose the wrong magnetic order, or give one to a crystal that really has none.", "A U can give moments to a compound with one d electron that really has none, as it does the metal SrVO₃, and VO₂, whose ions really pair.", "With a U, an order of the d orbitals can distort a crystal far more than it really does."], "caution": "The crystal's structure or ground state is in some doubt; see the notes after the results.", "structure": {"cell": {"a": 5.978, "b": 6.022, "c": 6.052, "alpha": 60.43, "beta": 60.41, "gamma": 89.93}, "sites": [["Mg", "1a", 0, 0, 0], ["Mg", "1a", 0.3772, 0.1293, 0.247], ["Ti", "1a", 0.372, 0.6332, 0.7438], ["Ti", "1a", 0.3775, 0.6328, 0.2515], ["Ti", "1a", 0.7534, 0.2597, 0.4931], ["Ti", "1a", 0.8859, 0.6341, 0.7364], ["O", "1a", 0.1169, 0.8628, 0.2843], ["O", "1a", 0.1356, 0.3965, 0.7301], ["O", "1a", 0.1462, 0.8704, 0.7291], ["O", "1a", 0.1522, 0.3976, 0.2297], ["O", "1a", 0.5986, 0.8616, 0.2626], ["O", "1a", 0.6088, 0.3853, 0.7651], ["O", "1a", 0.6186, 0.8668, 0.7636], ["O", "1a", 0.6399, 0.3967, 0.2085]], "relaxed_in": "r²SCAN+U (U = 1.4 eV on Ti)", "starting_structure": "a calculated one from the Materials Project"}, "values": {"filled_shells": {"Ti 3d": {"electrons_per_atom": 2.2, "centre_eV": -3.51, "lower_mark_eV": -6.6, "upper_mark_eV": -0.2}, "O 2p": {"electrons_per_atom": 5.1, "centre_eV": -5.1, "lower_mark_eV": -6.6, "upper_mark_eV": -3.8}}, "shares_within_0.3_eV_of_the_valence_band_top_percent": {"Ti 3d": 83, "O 2p": 15, "the rest": 2}, "shares_within_0.3_eV_of_the_conduction_band_bottom_percent": {"Ti 3d": 91, "O 2p": 7, "the rest": 2}, "shares_of_the_highest_filled_state_percent": {"Ti 3d": 81, "O 2p": 17, "the rest": 2}, "shares_of_the_lowest_empty_state_percent": {"Ti 3d": 91, "O 2p": 6, "the rest": 3}}, "ground_state": {"method": "r²SCAN+U", "program": "our DFT code", "energy_above_hull_meV_per_atom": 32, "magnetic_order": "antiferromagnetic"}, "notes_on_the_results": {"notes": ["The remaining notes are on the crystal's structure and ground state.", "The crystal's relaxation began in space group R3m with 14 atoms in the primitive cell, and didn't keep that symmetry.", "The crystal lies 32 meV per atom above another structure of this formula, one from the Materials Project in space group P4_1.", "The electrons with a U may settle in several states, and this is the lowest that a search found in this cell."]}, "run_times": {"this_property": ["Our DFT code, r²SCAN+U single point with density of states (28 atoms, 75 k-points, 726-point k-mesh for the density of states, spin-polarised): 7.8 min on 16 vCPUs (AMD EPYC)."]}}